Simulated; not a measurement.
{"fragment": "HI", "formula": "HI", "covered_by": "Cl*, 7 in the cell, or 6.9 a nm²", "face": "Ru(0001)", "about": "Part of a network of reactions for the thermal atomic layer deposition of Ru on itself. The slab was cut from the crystal at rev-vdW-DF2's lattice (a = 2.711, c = 4.276 Å), and is 6.4 Å thick, with its lowest 50% of atoms held. In rev-vdW-DF2's tests of this slab with Cl, CO and an adatom, a finer k-mesh than the energies' moved an energy of adsorption by up to 0.01 eV (0.5%), a wider cell (where the site was the same) by 0.01 eV (0.6%), and more held layers by 0.07 eV (3.3%), where the percentages are of those energies' mean size.", "method": "Plane-wave PAW DFT in our DFT code. rev-vdW-DF2 made the structures and vibrations, from starts that learned potentials proposed, and r²SCAN+rVV10, optB88-vdW and RPBE are single points on those structures. optB88-vdW is close kin to rev-vdW-DF2, so their agreement shows little. RPBE has no dispersion, so it binds large fragments too weakly, to the slab and to each other. A star marks what is adsorbed. Energies are electronic, with no zero-point energy unless they say so. PET-MAD ran with D3 dispersion. The slab is Ru64, with its lowest 32 atoms held, in a cell of 1.02 nm² by 25 Å, with a dipole correction. Its k-mesh is 2×2 shifted for structures and 3×3 shifted for energies, which are extrapolated from a Gaussian smearing of 0.2 eV. Each energy had a search for lower electronic states. rev-vdW-DF2's also tested for a magnet, and the other methods have spin only where it found one. In a bond or a structure the slab's atoms are marked (s) and the layer's (l), and z is from the slab's highest atom under the layer alone. Atoms count as bonded within 1.22 times the sum of their covalent radii plus 0.1 Å, and hollows of different stacking aren't told apart. Wavenumbers are with the slab held still, so by the reduced mass the stretch of a bond to one of its atoms is too low, by up to about half where that atom is much the lighter. The layer is held still too, so the stretch of a heavy atom's bond to one of its light atoms can be several times too low. The layer's copies are spectators, and whatever the equation names is added to them. Every structure has that same count, which stay whole on the slab but are arranged anew, and its energy is taken against the layer alone, as its own search arranged it, which needn't be the lowest way. What is added can squeeze the spectators into the rest of a small cell, which can cost more than on a wide face at this coverage. Only a metal atom that is added, bare or in a complex, may bond to spectators, and not if one of its ligands is their like. Any other bond to one counts as another species, and so as another step. Whether such a layer would form, or last at a process's temperature, isn't tested here.", "the_layer_alone_in_rev-vdW-DF2": {"copies_by_their_bonds": {"Cl to 2 Ru": 6, "Cl to 3 Ru": 1}}, "known_errors": ["Against 9 binding energies of H, O and small molecules on Ru, Rh and Ir, derived from measurements, the mean absolute error was 0.33 eV (29% of the mean size) in rev-vdW-DF2, 0.49 (43%) in r²SCAN+rVV10, 0.33 (29%) in optB88-vdW and 0.29 (25%) in RPBE. In rev-vdW-DF2, all of them were too strong. RPBE's error is mostly that of NH₃ and two alkanes, which it binds too weakly or not at all. In rev-vdW-DF2, 7 differences between them of over 0.2 eV (0.61 on average) were 25% off, and 100% had the right sign. So rev-vdW-DF2 missed our pass mark (0.2 eV and 25%, with differences under 50% off and 85% right in sign). Trends between faces are barely tested. No measured case had a halogen, a precursor or a large ligand, or was on Mo or a compound.", "That check is of clean faces. Among spectators only two values were checked, water's binding among O on Ru and CO's barrier to burning among O on Rh (with 0.44 of a layer, against the measured 0.5), and the mean absolute error was 0.18 eV (20% of the mean size) in rev-vdW-DF2, 0.33 (37%) in r²SCAN+rVV10, 0.18 (21%) in optB88-vdW and 0.27 (30%) in RPBE. These are too few for a pass.", "A lower arrangement may exist. A fragment that is no step's reactant has seldom had such a start.", "Of 161 random states and tops on covered faces, a search twice as long from another seed found one lower by over 0.1 eV for 29 (18%), by 1.12 eV at most, and only a higher one for 25. It found one for 1 of the 2 that had none.", "In 14 random cases with no spin in the narrower cells, VASP's r²SCAN+rVV10 gave the saddles' heights over their two ends within 0.008 eV of this program's on average (1.0% of their mean size), and 0.04 eV at worst."], "search": "The learned potential PET-MAD relaxed 72 starts, and then 32 changes to the lowest. Some were set aside, as it broke up (15 starts); it bonded to a spectator (13 starts). Another learned potential relaxed the lowest again. DFT relaxed 5 of the proposed structures.", "reaction": "HI(g) → HI*", "its_energy_eV": {"covered": {"rev-vdW-DF2": -0.29, "r²SCAN+rVV10": -0.41, "optB88-vdW": -0.31, "RPBE": 0.61, "range": "1.02 eV, 252% of their mean size (0.12 eV without RPBE)", "signs": "differ, but only by RPBE's"}, "clean": {"rev-vdW-DF2": -0.78, "r²SCAN+rVV10": -0.9, "optB88-vdW": -0.77, "RPBE": -0.17}}, "rise_from_the_clean_face_eV": {"rev-vdW-DF2": 0.48, "r²SCAN+rVV10": 0.49, "optB88-vdW": 0.46, "RPBE": 0.78, "range": "0.32 eV, 58% of their mean size (0.03 eV without RPBE)", "signs": "agree"}, "in_rev-vdW-DF2": {"bonded": "I to 1 Ru", "bonded_on_the_clean_face": "I to 1 Ru", "bonds_to_the_slab_Å": {"I1–Ru(s)": [2.77]}, "own_bonds_Å": {"I1–H2": 1.65}, "bader_charge_e": 0.22, "bader_charges_e": {"I1": 0.28, "H2": -0.05}, "work_function_eV": {"the_layer_alone": 5.51, "with_it": 5.11}, "wavenumbers_cm-1": "58 76 90 279 484 2066", "to_the_nearest_spectators_Å": ["I1–Cl(l) 3.13", "I1–Cl(l) 3.51", "I1–Cl(l) 3.81"], "structure_Å": "I1 0.00 0.00 2.76; H2 -0.23 -1.61 3.04; Ru(s) -0.38 0.05 0.02; Cl(l) 0.50 3.04 2.24; Cl(l) -2.97 -1.71 2.00; Cl(l) -3.20 1.92 1.98"}, "doubts": ["Some of these results are doubtful; see the notes after them."], "notes_on_the_results": {"doubts": ["In rev-vdW-DF2 2 of 3 starts of HI* on the clean face didn't stay as they were. The lowest of those became H* + I*, 2.30 eV below the given state, which may be short-lived."]}, "run_times": ["a search for a fragment's layers with the learned potential PET-MAD (77 atoms): 969 s on 16 vCPUs (AMD EPYC).", "anneals by molecular dynamics, and relaxations with a learned potential, and not DFT (71 atoms): 131 s on one shared H100.", "relaxations with a learned potential, and not DFT, 2 runs (71 to 73 atoms): 1 s each on one shared H100.", "rev-vdW-DF2 relaxation of a slab in our DFT code, 9 runs (71 to 73 atoms): 69 to 240 s each on 16 vCPUs (AMD EPYC, Intel Xeon).", "rev-vdW-DF2 single point on a slab in our DFT code, with a search for lower electronic states, 4 runs (71 to 73 atoms): 23 to 328 s each on 16 vCPUs (AMD EPYC).", "a search for a fragment's poses with the learned potential PET-MAD (66 atoms): 152 s on 16 vCPUs (AMD EPYC).", "a search for a fragment's poses among spectators with the learned potential PET-MAD (73 atoms): 281 s on 16 vCPUs (AMD EPYC).", "r²SCAN+rVV10 single point on a slab in our DFT code, with a search for lower electronic states, 2 runs (71 to 73 atoms): 124 to 153 s each on 16 vCPUs (AMD EPYC).", "optB88-vdW single point on a slab in our DFT code, with a search for lower electronic states, 2 runs (71 to 73 atoms): 52 to 59 s each on 16 vCPUs (AMD EPYC, Intel Xeon).", "RPBE single point on a slab in our DFT code, with a search for lower electronic states, 2 runs (71 to 73 atoms): 27 to 91 s each on 16 vCPUs (AMD EPYC, Intel Xeon).", "rev-vdW-DF2 force constants of an adsorbate by finite differences in our DFT code (73 atoms): 537 s on 16 vCPUs (Intel Xeon)."]}